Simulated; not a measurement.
{"formula": "BaAgAuGeSe4", "space_group": "C2", "property": "phonon spectrum", "method": {"name": "harmonic phonons by finite displacements in r²SCAN+rVV10", "program": "The DFT code for the forces and phonopy 4.13 for the dynamical matrices, with our own scripts for the force constants, their interpolation and the sums", "known_error": "In our tests of r²SCAN on insulators without moments, the highest optical frequency at Γ, without any longitudinal shift, was typically 1.3% from the measured one (91 crystals) and the entropy at 298 K 1.2% (62), with nine in ten within about 6 and 4%, but one soft polar mode was 30% too low. Those tests had phonopy's usual interpolation, and not this one, which hasn't been tested against measurement. It's least sure for the softest sound waves, which it can make too stiff or too soft, and so for the displacements, above all in layers, chains or molecules."}, "notes": ["The force constants are from frozen waves at 6 distinct wavevectors, on a superlattice that is at least 13 Å across.", "The LO–TO splitting is from Born charges and ε∞ found by perturbation theory with r²SCAN.", "The optical frequencies at Γ are without the shift of the longitudinal modes.", "The sums over the modes are given whether or not the crystal survives to each temperature, and leave out anharmonicity and thermal expansion.", "An instability between the calculated wavevectors could be missed, as could a weak one to a uniform strain.", "The Debye temperature is that of a Debye spectrum with the same mean frequency, and can lie far from the usual one, which rests on the sound waves.", "Wavevectors q are in the reciprocal axes of the conventional cell.", "The values leave out spin–orbit coupling.", "The remaining notes are on the crystal's structure and ground state.", "r²SCAN+rVV10 puts Cu's and Ag's filled d levels too high, so such a compound's gap is typically 0.6 to 1.1 eV too narrow, and can close."], "values": {"has_imaginary_modes": false, "highest_frequency_cm-1": 292, "optical_frequencies_at_gamma_cm-1": [31, 35, 42, 50, 61, 77, 87, 93, 99, 113, 116, 121, 135, 146, 184, 195, 200, 216, 259, 273, 282], "highest_longitudinal_frequency_at_gamma_cm-1": 292, "frequencies_at_zone_boundary_cm-1": {"q = (1, 0, 1/2)": [19, 31, 36, 39, 40, 60, 63, 66, 73, 87, 97, 98, 102, 113, 116, 137, 149, 186, 195, 200, 217, 263, 277, 287], "q = (0, 0, 1/2)": [24, 30, 35, 39, 41, 59, 62, 66, 70, 84, 91, 92, 110, 115, 119, 139, 146, 189, 192, 202, 217, 265, 277, 284], "q = (1, 0, 0)": [25, 36, 38, 43, 60, 63, 64, 68, 85, 87, 94, 99, 101, 117, 121, 124, 141, 186, 197, 203, 216, 262, 282, 287], "q = (1/2, 1/2, 0)": [26, 28, 38, 40, 46, 52, 60, 70, 80, 87, 89, 94, 105, 121, 123, 132, 146, 184, 195, 203, 217, 261, 276, 287], "q = (1/2, 1/2, 1/2)": [27, 36, 37, 41, 49, 56, 62, 67, 68, 83, 87, 93, 105, 111, 123, 141, 149, 186, 194, 202, 217, 265, 276, 286]}, "dispersion_cm-1": {"(ζ, 0, 0)": {"ζ = 0": [0, 0, 0, 31, 36, 44, 50, 67, 80, 87, 93, 101, 113, 120, 124, 135, 146, 183, 196, 200, 218, 260, 273, 289], "ζ = 1/4*": [15, 19, 26, 38, 40, 44, 50, 64, 78, 88, 92, 101, 113, 120, 122, 134, 146, 183, 196, 201, 218, 260, 274, 288], "ζ = 1/2*": [24, 33, 37, 39, 51, 53, 59, 64, 75, 87, 90, 100, 110, 119, 120, 130, 144, 184, 195, 203, 218, 261, 276, 288], "ζ = 3/4*": [26, 37, 38, 41, 58, 59, 62, 69, 84, 86, 90, 98, 106, 117, 121, 126, 142, 186, 196, 203, 217, 262, 280, 287], "ζ = 1": [25, 36, 38, 43, 60, 63, 64, 68, 85, 87, 94, 99, 101, 117, 121, 124, 141, 186, 197, 203, 216, 262, 282, 287]}, "(0, ζ, 0)": {"ζ = 0": [0, 0, 0, 31, 35, 42, 50, 61, 77, 88, 98, 99, 113, 116, 121, 136, 158, 184, 195, 200, 216, 259, 282, 283], "ζ = 1/4*": [13, 17, 24, 35, 38, 42, 53, 62, 78, 87, 91, 99, 113, 117, 122, 135, 155, 185, 196, 201, 216, 259, 282, 283], "ζ = 1/2*": [20, 30, 35, 39, 45, 49, 65, 68, 77, 81, 89, 96, 109, 120, 124, 132, 150, 185, 196, 202, 216, 261, 281, 284], "ζ = 3/4*": [24, 35, 38, 41, 55, 60, 66, 66, 85, 86, 92, 93, 103, 118, 124, 126, 144, 186, 197, 203, 216, 262, 282, 286], "ζ = 1": [25, 36, 38, 43, 60, 63, 64, 68, 85, 87, 94, 99, 101, 117, 121, 124, 141, 186, 197, 203, 216, 262, 282, 287]}, "(0, 0, ζ)": {"ζ = 0": [0, 0, 0, 31, 38, 42, 50, 63, 78, 87, 93, 106, 113, 117, 121, 135, 146, 183, 200, 200, 216, 269, 273, 282], "ζ = 1/8*": [12, 12, 25, 32, 41, 43, 49, 62, 76, 86, 92, 103, 115, 116, 118, 137, 146, 184, 199, 200, 216, 269, 273, 282], "ζ = 1/4*": [20, 22, 33, 40, 46, 50, 52, 59, 73, 86, 89, 100, 112, 116, 118, 139, 146, 186, 197, 201, 216, 267, 275, 283], "ζ = 3/8*": [24, 28, 35, 39, 42, 58, 61, 62, 69, 85, 89, 96, 110, 115, 118, 139, 145, 188, 194, 202, 216, 266, 276, 284], "ζ = 1/2": [24, 30, 35, 39, 41, 59, 62, 66, 70, 84, 91, 92, 110, 115, 119, 139, 146, 189, 192, 202, 217, 265, 277, 284]}}, "density_of_states": {"bin_width_cm-1": 20, "percent_of_modes": [1, 13, 13, 10, 13, 10, 7, 5, 0, 8, 8, 0, 0, 8, 5]}, "mean_frequency_cm-1": 123, "mean_frequency_by_element_cm-1": {"Ag": 78, "Ba": 73, "Au": 71, "Ge": 201, "Se": 141}, "debye_temperature_of_the_mean_frequency_K": 236, "widest_gap_cm-1": 40, "branch_groups": [{"branches": 17, "range_cm-1": [0, 158], "kinetic_energy_percent": {"Se": 45, "Ba": 18, "Au": 16, "Ag": 15}}, {"branches": 3, "range_cm-1": [182, 206], "kinetic_energy_percent": {"Se": 81, "Ag": 17}}, {"branches": 1, "range_cm-1": [216, 219], "kinetic_energy_percent": {"Se": 66, "Au": 33}}, {"branches": 3, "range_cm-1": [259, 292], "kinetic_energy_percent": {"Ge": 60, "Se": 40}}], "zero_point_energy_meV_per_atom": 22.9, "vibrational_free_energy_meV_per_atom": {"50 K": 21, "100 K": 13, "200 K": -16, "298 K": -56, "600 K": -224, "1000 K": -506}, "vibrational_entropy_J_per_K_mol_atoms": {"50 K": 9.3, "100 K": 20.2, "200 K": 34.8, "298 K": 44.2, "600 K": 61.2, "1000 K": 73.9}, "isochoric_heat_capacity_J_per_K_mol_atoms": {"50 K": 12.2, "100 K": 18.8, "200 K": 22.9, "298 K": 24.0, "600 K": 24.7, "1000 K": 24.9}, "isochoric_specific_heat_at_298_K_J_per_g_K": 0.231, "mean_on_site_force_constant_N_per_m": {"Ag": 60, "Ba": 50, "Au": 98, "Ge": 211, "Se": 114}, "rms_displacement_along_one_axis_at_298_K_Å": {"Ag": 0.18, "Ba": 0.133, "Au": 0.149, "Ge": 0.112, "Se": 0.128}, "rms_displacement_along_one_axis_at_0_K_Å": {"Ag": 0.055, "Ba": 0.045, "Au": 0.043, "Ge": 0.043, "Se": 0.047}, "rms_displacement_by_axis_at_298_K_Å": {"Ag": {"a": 0.219, "b": 0.164, "c": 0.158}, "Ba": {"a": 0.129, "b": 0.117, "c": 0.146}, "Au": {"a": 0.153, "b": 0.142, "c": 0.122}, "Ge": {"a": 0.105, "b": 0.122, "c": 0.101}, "Se": {"a": 0.121, "b": 0.135, "c": 0.124}}}, "structure": {"cell": {"a": 9.983, "b": 8.336, "c": 6.89, "beta": 131.18}, "sites": [["Ag", "2a", 0, 0, 0], ["Ba", "2b", 0, 0.6793, 0.5], ["Au", "2a", 0, 0.3456, 0], ["Ge", "2b", 0, 0.175, 0.5], ["Se", "4c", 0.1827, 0.3394, 0.8778], ["Se", "4c", 0.1869, 0.0111, 0.4899]], "relaxed_in": "r²SCAN+rVV10", "starting_structure": "a calculated one from the Open Quantum Materials Database"}, "ground_state": {"method": "r²SCAN+rVV10", "program": "dft", "energy_above_hull_meV_per_atom": 9, "magnetic_order": "none"}, "notes_on_the_results": {"notes": ["For the interpolation, each force constant, apart from the dipoles' part, which is summed by Ewald's method, is shared among its pair's periodic images, with weights that fall as the seventh power of their distance, and the shares are then adjusted to meet Born and Huang's conditions of rotational invariance and zero stress. That leaves the modes at the superlattice's own wavevectors as they were calculated.", "The zone's boundary is listed only where a wave doubles the cell. The softest mode there has 42% of its kinetic energy on Se, 36% on Au and 14% on Ag.", "The dispersion's lines are in the reciprocal axes of the conventional cell, and run from Γ up to the wave that doubles the primitive cell. A point with * is interpolated, which is least sure for the lowest branches, and can make a real mode imaginary, or an imaginary one real. At ζ = 0 the longitudinal modes have their shift for that direction."]}, "run_times": {"this_property": ["r²SCAN+rVV10 single point, 117 runs: from 15 s (8 atoms, 288 k-points) to 80 s (16 atoms, 144 k-points) on 16 vCPUs, summing to 69 min.", "r²SCAN DFPT permittivity and Born charges with their ground state (8 atoms, 180 k-points, further k-points of its own for the field's response): 2.4 min on 16 vCPUs (AMD EPYC).", "phonopy, phonon spectrum and thermal properties from given force constants (8 atoms): 2 s on 4 vCPUs (AMD EPYC).", "phonopy, phonon spectrum and thermal properties from given force constants (8 atoms): 8 s on 1 vCPU (Intel Xeon).", "phonopy, phonon density of states from given force constants (8 atoms): 3 s on 1 vCPU (Intel Xeon).", "phonopy, phonon dispersion from given force constants (8 atoms): 1 s on 1 vCPU (Intel Xeon).", "Together these used 19 vCPU-hours."]}}